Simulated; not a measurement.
{"formula": "Ag5NpBr12", "space_group": "P-1", "property": "magnetic ground state among collinear orders", "method": {"name": "r²SCAN+rVV10", "program": "dft", "known_error": "On compounds of Ce, Yb and the actinides in our tests, it told rightly whether a magnet has a net moment or is an antiferromagnet in 29 of 41, and gave moments to 30 of 43 that have no magnetic order."}, "notes": ["The moments are spins alone, and a site's is that within a sphere whose radius is about 0.4 of its atom's shortest bond.", "A label such as Ag1 counts that element's sites, in the structure's order.", "A partly filled 5f shell has several states in r²SCAN, and a calculation can end in one that is up to 0.1 eV per atom above the lowest, with another gap and another ranking of the magnetic orders. An order of the 5f electrons can distort a crystal far more here than it really does: in our tests it strained a cubic one by 3.5%.", "The moments on neptunium are the spins alone, without the orbital moment, which opposes the spin and is usually as large or larger. The real moments on neptunium, and their order, may be quite different, or they may vanish.", "The fillings of the 5f orbitals in these states weren't compared, so some of the difference between them may not be a coupling of the spins.", "r²SCAN puts the filled 5f levels of neptunium too high and the empty ones too low, so the real gap may be much wider than r²SCAN's, as it was by 1.5 to 2 eV in our tests of three dioxides."], "caution": "Some of these results are doubtful; see the notes after them.", "values": {"magnetic_order": "antiferromagnetic", "kind_of_order_is_decided_in_this_method": true, "net_moment_μB_per_formula_unit": 0.0, "site_moments_μB": {"Ag1": [0.28, -0.28], "Ag3": [0.28, -0.28], "Np": [3.0, -3.0], "Br4": [0.22, -0.22, 0.0], "Br5": [0.23, -0.23, 0.0], "Br1": [0.22, -0.22, 0.0]}, "list_of_orders": [{"order": "the ground state's order (spins opposed in half of the Np–Np pairs at 6.71 Å and 3/4 at 6.90 Å)", "energy_meV_per_magnetic_atom": -161}, {"order": "spins opposed in none of the Np–Np pairs at 6.71 Å and all at 6.90 Å", "energy_meV_per_magnetic_atom": -5.2}, {"order": "parallel spins on Np with Ag opposed", "energy_meV_per_magnetic_atom": 0}, {"order": "spins opposed in all of the Np–Np pairs at 6.71 Å and half at 6.90 Å", "energy_meV_per_magnetic_atom": 2.2}]}, "structure": {"cell": {"a": 6.728, "b": 6.73, "c": 12.739, "alpha": 83.05, "beta": 82.47, "gamma": 63.85}, "sites": [["Ag", "1a", 0, 0, 0], ["Ag", "2i", 0.1677, 0.6677, 0.5001], ["Ag", "2i", 0.3322, 0.3342, 0.0001], ["Np", "1f", 0.5, 0, 0.5], ["Br", "2i", 0.0704, 0.3043, 0.8748], ["Br", "2i", 0.148, 0.9796, 0.6336], ["Br", "2i", 0.206, 0.3372, 0.3697], ["Br", "2i", 0.2625, 0.0291, 0.1243], ["Br", "2i", 0.4038, 0.6371, 0.8755], ["Br", "2i", 0.4763, 0.3076, 0.6335]], "relaxed_in": "r²SCAN+rVV10", "starting_structure": "a calculated one from the Alexandria database"}, "ground_state": {"method": "r²SCAN+rVV10", "program": "dft", "energy_above_hull_meV_per_atom": 5}, "notes_on_the_results": {"notes": ["By their coarse meshes of k-points, the list's energies can be several meV off.", "The crystal's relaxation began in space group C2/m with 18 atoms in the primitive cell, and didn't keep that symmetry.", "Spins are opposed in 3/4 of the Np–Np pairs at 6.73 Å and in half at 7.12 Å.", "This is the lowest state found from 16 collinear starts. The list's distances and energies, per Np, are from rougher runs with fewer k-points, on the structure relaxed from parallel spins. With the two compared states relaxed and with the full k-points, this state lies 282 meV per Np below the state whose large Np spins are parallel. The list leaves out further states, from +5.3 up. In the list, the states at −161 and 0 are metals.", "Its bands and formation energy have no values with spin–orbit coupling, since the further runs for that didn't find the crystal's magnetic state again.", "The sizes of their spin moments in μB with the coupling, and in brackets without it, are: Ag 0.00 to 0.28 (0.01 to 0.31), Np 2.84 (3.00), Br 0.00 to 0.22 (0.02 to 0.25), net 0.00 (2.95) per formula unit."]}}